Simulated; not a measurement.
{"formula": "Na2PdO2", "space_group": "Immm", "property": "self-trapping of a carrier as a small polaron", "of": {"carrier": "hole"}, "method": {"name": "r²SCAN supercell at one k-point, searched from several distortions in PBEsol, with the carrier's self-interaction avoided by taking its energy from an orbital of the distorted, neutral cell and its forces from a run with a twentieth of it, and corrected for the cell's size", "program": "VASP 6.6.1, with our DFT code for the permittivities, and pydefect 0.10.1 for the correction", "known_error": "In 34 cases in oxides and halides, of which only three were free holes, it agreed with measurement on whether a carrier traps itself."}, "notes": ["The remaining notes are on the crystal's structure and ground state.", "In our tests on compounds of Rh, Ir, Pd, Pt or Au with oxygen or a halogen, the gap in r²SCAN was typically 30 to 50% narrower than HSE06's, which may itself be too wide."], "caution": "Some of these results are doubtful; see the notes after them.", "structure": {"cell": {"a": 3.071, "b": 4.549, "c": 9.63}, "sites": [["Na", "4i", 0, 0, 0.3201], ["Pd", "2a", 0, 0, 0], ["O", "4j", 0.5, 0, 0.14]], "relaxed_in": "r²SCAN", "starting_structure": "a calculated one, made by putting other elements into a structure from the Materials Project or the Crystallography Open Database and relaxing it with the learned potential PET-OMat"}, "values": {"trapping_energy_eV": null}, "ground_state": {"method": "r²SCAN", "program": "our DFT code", "energy_above_hull_meV_per_atom": 0, "magnetic_order": "none"}, "notes_on_the_results": {"notes": ["The supercell has 60 atoms, and its images lie 9.5 Å apart. In that cell, at one mean-value k-point, away from Γ, VASP relaxed five starting distortions with PBEsol, and then with r²SCAN the lowest that stayed localised. In r²SCAN, at that k-point, the undistorted cell's highest filled orbital is 59% on Pd and 41% on O, counting only what lies within spheres about the atoms. The hole's level is the energy of the highest filled orbital of the distorted, neutral cell.", "The numbers below aren't settled, and the hole may not be trapped at all, since it is spread over many atoms, and bound only by the correction for the cell's size.", "The hole traps itself, and gains 0.17 eV over a free one at the valence-band top. Its level lies 0.52 eV above that edge, and the distortion costs 0.35 eV of that.", "22% of its orbital is on one Pd, with 26% in all on two more Pd and 32% in all on three O, up to 4.8 Å away. The first Pd's 4 bonds to O, of 2.05 Å, shorten by between 0.00 and 0.06 Å.", "These energies already include pydefect's correction for the cell's small size, mostly for the ions' polarisation beyond it. It lowers the hole's energy by 0.19 eV and deepens its level by 0.38 eV, but those parts depend on the supercell, and only the totals belong to the crystal. The correction uses a high-frequency permittivity of 3.5 to 5.4 by axis, and a static permittivity of 5.4 to 10.6 by axis.", "Hopping barrier: 0.00 eV, too small to resolve, since the hole's energy is about as low at a hop's midpoint as at its ends. The hop that was calculated, between equivalent sites, moves the centre of the pair 3.07 Å, as one Pd stays and takes a new partner. Tunnelling is left out. In our tests on holes in halides this method's barriers were on average 0.1 eV below measured ones, and at worst 0.3 below, and their order was no guide to the measured order."]}, "run_times": {"this_property": ["Our DFT code, r²SCAN single point (5 atoms, 135 k-points): 7 s on 4 vCPUs (Intel Xeon).", "Our DFT code, r²SCAN DFPT Γ-point phonons, permittivity and Born charges with their ground state (5 atoms, 240 k-points, further k-points of its own for the field's response): 12 s on 16 vCPUs (Intel Xeon).", "pydefect, finite-size charge corrections, 12 runs: 2 to 4 s each on 4 vCPUs (AMD EPYC), summing to 33 s."]}}